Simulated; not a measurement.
{"formula": "V4SiC2P", "space_group": "P-6m2", "property": "electric field gradients and quadrupole couplings", "method": {"name": "r²SCAN", "program": "dft", "known_error": "In our tests on 74 crystals, 83 quadrupole couplings of various elements lay typically 10% from the measured ones, and within 25% four times in five, though small ones can be far off."}, "notes": ["The gradients are for atoms at rest. Vzz is the tensor's principal value of largest size. A coupling is the size of eQVzz/h, for the isotope's tabulated quadrupole moment Q (Stone, IAEA, INDC(NDS)-0833, 2021). A site's number counts its element's sites in the structure's order."], "caution": "Some of these results are doubtful; see the notes after them.", "values": {"sites": {"V1": {"Vzz_1e21_V_per_m2": 0.08, "asymmetry": 0.0, "Vzz_axis": "along c", "isotope": "51V", "quadrupole_coupling_size_MHz": 0.098, "highest_NQR_line_MHz": 0.021}, "V2": {"Vzz_1e21_V_per_m2": 0.83, "asymmetry": 0.0, "Vzz_axis": "along c", "isotope": "51V", "quadrupole_coupling_size_MHz": 1.05, "highest_NQR_line_MHz": 0.225}, "Si": {"Vzz_1e21_V_per_m2": -6.38, "asymmetry": 0.0}, "C": {"Vzz_1e21_V_per_m2": 0.18, "asymmetry": 0.0}, "P": {"Vzz_1e21_V_per_m2": -3.77, "asymmetry": 0.0}}}, "structure": {"cell": {"a": 3.013, "c": 11.328}, "sites": [["V", "2g", 0, 0, 0.3545], ["V", "2h", "1/3", "2/3", 0.1628], ["Si", "1a", 0, 0, 0], ["C", "2i", "2/3", "1/3", 0.2563], ["P", "1d", "1/3", "2/3", 0.5]], "relaxed_in": "r²SCAN", "starting_structure": "a calculated one from the Open Quantum Materials Database"}, "ground_state": {"method": "r²SCAN", "program": "dft", "energy_above_hull_meV_per_atom": 32, "magnetic_order": "none"}, "notes_on_the_results": {"notes": ["By Löwdin's projections, V1's d orbitals hold 3.97 electrons, and dxy + dx²−y² − (dxz + dyz)/2 − dz² is +0.01, with z along the axis of Vzz; V2's d orbitals hold 3.96 electrons, and dxy + dx²−y² − (dxz + dyz)/2 − dz² is −0.01, with z along the axis of Vzz. These counts move charge from anions to cations, so they compare only between sites with like neighbours, and to about 0.03 electron. A positive imbalance makes Vzz more positive, but uneven p orbitals, which aren't counted, often outweigh it.", "At Si, C and P, a coarser mesh of k-points may change the gradient by up to a quarter, or by 0.04 × 10²¹ V/m² where it is small."]}, "run_times": {"this_property": ["r²SCAN single point with electric field gradients (8 atoms, 5,832 k-points): 16 s on 16 vCPUs (AMD EPYC).", "r²SCAN single point with electric field gradients (8 atoms, 2,646 k-points): 29 s on 4 vCPUs (AMD EPYC).", "r²SCAN single point (8 atoms, 1,280 k-points): 17 s on 4 vCPUs (AMD EPYC).", "Together these used 7.3 vCPU-minutes."]}}